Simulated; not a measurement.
{"film": "amorphous In–Zn oxide (In:Zn = 5:1)", "defect": "one added H", "method": "Plane-wave PAW DFT in VASP 6.6.1, with the potentials In_d, Ga_d_GW, Zn, O and H, at 450 eV, in a periodic amorphous cell of about 72 metal atoms, made self-consistent at the one k-point (¼, ¼, ¼). Each run begins with a rough one in PBEsol, which in a charged cell gives a BRMIX warning, as it starts from neutral atoms. Every run is a single point at a structure that r²SCAN relaxed in our DFT code, in a cell that a learned potential had quenched. A defect's structure is a minimum from a search about one site. It needn't be the lowest there, nor its charge the stable one. The cell has one defect for about 100 O, and a uniform background cancels any charge. Its O are matched to the perfect film's by the least movement, which also names any vacant site, and a distance from the defect is from the nearest of that site and its H. r²SCAN and LAK are meta-GGAs, and HSE06 is a screened hybrid. A quadrupole coupling, as NMR sees it, is C_Q = eQV_zz/h, where V_zz is the largest principal value in size of the electric field gradient at the nucleus, with the atoms at rest and no spin. η is that tensor's asymmetry, from 0 to 1, and near 1 the sign of C_Q means little. Q is 2.85783 for ²H, −25.58 for ¹⁷O, 772 for ¹¹⁵In, 107 for ⁷¹Ga and 122 for ⁶⁷Zn, in mb (Pyykkö, Mol. Phys. 116, 1328, 2018), the last good to 8%. The cores are frozen, so their polarisation is left out. The atoms described are any H, any hydroxyl's O, the nearest metal to any H on metal and, where electrons are trapped, the nearby metal or pair of metals whose spheres gain most s electrons in r²SCAN. Beside an H, those must also match the metals that hold the electrons in our DFT code. If that leaves no O or no metal, the most changed one is added, which is that within 4 Å whose 1s level the defect moves most, up or down. In, Ga and Zn count as bonded to O within 2.65, 2.35 and 2.5 Å, and to H within 2.45, 2.2 and 2.25, and H to O within 1.3.", "film's_making": "The film is modelled by 7 cubic, periodic and stoichiometric cells of 174 atoms, with no surface and no hydrogen of their own. A learned potential cooled each from a melt, at 30 K/ps from 1,900 to 700 K, at no pressure. Most compositions were cooled more slowly, but those like this one then tend to crystallise. 1 more of this film's cells was dropped for beginning to crystallise. r²SCAN relaxed the cells to zero pressure, though a cube keeps a shear stress of about 1 GPa, and aged them: it put a vacancy (neutral, and +2) or a proton at each O, or a hydride beside each metal atom, relaxed, undid that and relaxed again, and kept any form that was over 0.04 eV lower with no O–O or metal–metal bond. A wider search can still find lower ones. A sputtered or ALD film isn't made so, and its structure may differ.", "known_errors": "Against PySCF's r²SCAN with all electrons in 11 small molecules, the gradients at In, Ga and Zn were on average 10 to 12% too small with the usual potentials, and 2 to 4% with semicore ones, which free the next s and p shells. With either they were about 4% too small at O, and 3% too large at H. In four cells of amorphous InGaZnO₄, semicore potentials raised In's by 10%, Ga's by 9% and Zn's by 4%. No value here is corrected for that. In five defects' cells with the usual potentials, a cutoff of 600 eV or four k-points moved an element's in r²SCAN by under 1% on average. No larger cell was tried, and no second code has repeated a film.", "lab_check": "Against seven measured couplings of Zn, Ga and O in crystalline oxides and hydroxides, r²SCAN's median miss was 20%, which misses our bar of 15%, LAK's 20% and HSE06's 18%. r²SCAN's were 20 to 26% too small at three Ga, 43% at the one Zn, and up to 17% too large at three O. With semicore potentials, which we tried afterwards, its median miss was 18%. We found none at In or H, or in a film.", "series": "Quadrupole couplings: added H atoms in amorphous In–Zn oxide (In:Zn = 5:1)", "cell": {"name": "cell 5, site 156", "atoms_with_no_defect": "In60 Zn12 O102", "side_Å": 13.24, "film's_density_g/cm³": 6.63}, "charge": "−1", "hydrogen_is": "H on metal", "atoms_within_4_Å_of_the_defect_or_described_below,_by_their_numbers_in_this_cell,_xyz_in_Å": "H 174: 0.00 0.00 0.00; In 10: -0.35 0.10 1.91; In 41: -0.70 -1.25 -1.38; O 172: -2.37 0.11 1.08; O 84: 0.59 -0.13 -2.68; O 134: 0.40 -2.03 1.84; O 94: -0.75 2.59 -0.85; O 101: 1.15 -2.29 -1.26; In 45: 0.69 1.82 -2.15; O 139: 1.43 1.18 2.29; O 89: 2.52 1.20 -1.01; In 34: -2.69 1.34 -0.58; O 121: -2.28 0.07 -2.21; O 119: -1.77 -2.64 -0.27; In 35: 2.52 -0.83 -1.96; In 17: 3.12 0.80 1.07; O 145: 3.32 -1.10 0.14; O 166: -1.29 1.89 2.69; In 0: -0.78 3.42 1.12; In 28: 2.47 -2.31 1.71", "about_this_form": ["This form came from a search for H on metal, which usually isn't the lowest at this charge: in r²SCAN a hydroxyl beside a metal–metal bond is often lower.", "The film doesn't go back once this defect is undone, so its changes include a lasting rearrangement."], "nuclei": [{"nucleus": "²H of atom 174", "is": "an H on metal", "neighbours_(and_how_many_O_each_metal_has)": "In at 1.94 Å (5 O), In at 1.99 Å (5 O); nearest O at 2.60 and 2.74 Å", "C_Q_MHz": {"r²SCAN": 0.044, "LAK": 0.046, "HSE06": 0.045}, "η": {"r²SCAN": 0.31, "LAK": 0.3, "HSE06": 0.31}}, {"nucleus": "¹⁷O of atom 172", "is": "the most changed O within 4 Å", "neighbours_(and_how_many_O_each_metal_has)": "Zn at 1.99 Å (4 O), In at 2.09 Å (6 O), In at 2.18 Å (5 O), In at 2.41 Å (6 O)", "from_the_defect_Å": 2.6, "in_the_perfect_film": "Zn at 2.11 Å (4 O), In at 2.12 Å (5 O), In at 2.13 Å (6 O), In at 2.39 Å (6 O)", "moved_from_there_Å": 0.83, "in_the_perfect_film_in_r²SCAN": {"C_Q_MHz": -2.88, "η": 0.77}, "C_Q_MHz": {"r²SCAN": -4.35, "LAK": -4.16, "HSE06": -4.53}, "η": {"r²SCAN": 0.68, "LAK": 0.67, "HSE06": 0.66}}, {"nucleus": "¹¹⁵In of atom 10", "is": "the nearest metal to an H on metal", "neighbours": "O at 2.12, 2.17, 2.18, 2.26 and 2.31 Å; H at 1.94 Å; nearest metal Zn at 3.22 Å", "from_the_defect_Å": 1.94, "in_the_perfect_film": "O at 2.05, 2.11, 2.12, 2.18 and 2.21 Å; nearest metal Zn at 3.07 Å", "moved_from_there_Å": 0.19, "in_the_perfect_film_in_r²SCAN": {"C_Q_MHz": -69, "η": 0.77}, "C_Q_MHz": {"r²SCAN": 178, "LAK": 176, "HSE06": 188}, "η": {"r²SCAN": 0.56, "LAK": 0.55, "HSE06": 0.59}}], "other_atoms_within_4_Å": {"columns": "the atom (and its neighbours), its distance from the defect in Å, C_Q in MHz in the perfect film in r²SCAN, the same here in r²SCAN, LAK and HSE06, and η here in r²SCAN", "rows": ["In 41 (5 O and 1 H, was 6 O) 1.99 -324 -161 -160 -170 0.78", "O 84 (In4, was In3) 2.74 -2.98 -2.56 -2.44 -2.70 0.39", "O 134 (In4) 2.77 -2.64 2.76 2.61 2.84 0.57", "O 94 (In4) 2.83 1.61 -2.12 -1.92 -2.30 0.68", "O 101 (In3) 2.86 4.38 4.47 4.13 4.74 0.65", "In 45 (5 O) 2.91 246 -176 -175 -186 0.99", "O 139 (In3) 2.95 4.73 3.23 3.03 3.41 0.23", "O 89 (In4) 2.96 -1.78 -1.41 -1.33 1.53 0.92", "In 34 (6 O) 3.06 144 147 147 156 0.29", "O 121 (In2Zn2) 3.18 3.68 3.68 3.47 3.87 0.47", "O 119 (In3) 3.19 5.16 5.15 4.76 5.44 0.39", "In 35 (6 O) 3.29 -97 -129 -128 -137 0.44", "In 17 (6 O) 3.39 -144 -146 -146 -154 0.28", "O 145 (In4) 3.50 2.29 2.27 2.10 2.43 0.83", "O 166 (In4) 3.53 2.70 -2.39 -2.30 -2.47 0.36", "In 0 (5 O, was 6 O) 3.68 -176 352 347 371 0.54", "In 28 (5 O) 3.79 200 223 220 236 0.46"]}, "run_times": ["r²SCAN ground state, with core levels and field gradients, in VASP, 2 runs (174 to 175 atoms): 469 to 475 s each on 16 vCPUs (AMD EPYC, Intel Xeon).", "LAK ground state, with core levels and field gradients, in VASP (175 atoms): 1,002 s on 16 vCPUs (AMD EPYC).", "HSE06 ground state, with core levels and field gradients, in VASP (175 atoms): 2,092 s on 16 vCPUs (AMD EPYC)."]}